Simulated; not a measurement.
{"formula": "SrCuSi", "space_group": "P-6m2", "property": "relaxed structure and formation energy", "method": {"name": "r²SCAN", "program": "dft", "known_error": "On alloys and other crystals with few anions or none in our tests, it missed measured formation enthalpies by 0.05 eV per atom and volumes by 1.5% on average. Its competing phases and elements may have used any of our builds. Put on one zero, their energies agreed within 0.13 meV per atom in nine of ten, but about one magnetic run in fifty ended in another state."}, "notes": ["A learned potential took the relaxation's first steps, and DFT finished it. No distortion of lower symmetry was looked for, except any that an order of spins or orbitals brings, so the crystal may be unstable against one.", "The hull is built from a list of measured and predicted phases of these elements, in the same method. Most of those were relaxed by a learned potential and then loosely by DFT, which in a few left the potential's cell as it was.", "In our tests the cohesive energies of 22 transition metals missed by 0.4 eV per atom on average, and a compound carries its elements' errors in proportion.", "The states at the Fermi level are averaged over about 0.1 eV.", "The formation energy is relative to fcc Sr (ferromagnetic in r²SCAN, unlike the real metal; the moments lower that metal by about 8 meV per Sr atom), fcc Cu and diamond Si.", "The relaxed crystal is itself among the listed phases, one from the Materials Project."], "values": {"formation_energy_eV_per_atom": -0.379, "energy_above_hull_meV_per_atom": 36, "cohesive_energy_eV_per_atom": 3.83, "band_gap_eV": 0.0, "states_at_fermi_level_per_eV_per_atom": 0.5, "unenhanced_sommerfeld_coefficient_mJ_per_K2_per_mol_of_atoms": 1.18, "density_g_per_cm3": 4.39, "volume_Å3_per_atom": 22.58, "magnetic_order": "none", "dimensions_of_bonding": 3, "is_polar": false, "nearest_neighbours_Å": {"Cu–Si": 2.36, "Sr–Cu": 3.33}, "neighbours": {"Sr": "6 Cu at 3.33 Å, 6 Si at 3.33 Å and 6 Sr at 4.08 Å", "Cu": "3 Si at 2.36 Å and 6 Sr at 3.33 Å", "Si": "3 Cu at 2.36 Å and 6 Sr at 3.33 Å"}, "lowest_mixture_of_other_formulas": [{"formula": "Sr2Cu3Si2", "space_group": "R-3m", "share_of_atoms": 0.7, "formation_energy_eV_per_atom": -0.369, "structure_is_from": "our own calculations"}, {"formula": "Sr2CuSi3", "space_group": "Fmmm", "share_of_atoms": 0.2, "formation_energy_eV_per_atom": -0.549, "structure_is_from": "OQMD"}, {"formula": "Sr2Si", "space_group": "Pnma", "share_of_atoms": 0.1, "formation_energy_eV_per_atom": -0.463, "structure_is_from": "the Materials Project"}], "energy_above_that_mixture_meV_per_atom": 36}, "structure": {"cell": {"a": 4.082, "c": 4.694}, "sites": [["Sr", "1a", 0, 0, 0], ["Cu", "1d", "1/3", "2/3", 0.5], ["Si", "1f", "2/3", "1/3", 0.5]], "relaxed_in": "r²SCAN", "before_relaxation": {"source": "a calculated one from the Alexandria database", "space_group": "P-6m2", "cell": {"a": 4.104, "c": 4.702}, "sites": [["Sr", "1a", 0, 0, 0], ["Cu", "1d", "1/3", "2/3", 0.5], ["Si", "1f", "2/3", "1/3", 0.5]]}}, "notes_on_the_results": {"notes": ["Another structure of this formula, one from the Materials Project in space group P6_3/mmc, lies 4 meV per atom below the crystal, which counts as a tie, and has nearly the same volume.", "No lower state came from starting with parallel or opposed spins."]}, "run_times": {"relaxation_and_ground_state": ["The learned potential PET-MAD, first guess at the structure, which DFT may not use (3 atoms): 15 s on 4 vCPUs (Intel Xeon).", "r²SCAN single point, 10 runs: from 6 s (3 atoms, 648 k-points, light settings) to 26 s (6 atoms, 400 k-points, spin-polarised, light settings) on 4 vCPUs (AMD EPYC), summing to 2.1 min.", "r²SCAN relaxation (3 atoms, 648 k-points, 4 steps): 10 s on 4 vCPUs (AMD EPYC).", "r²SCAN relaxation (3 atoms, 3,584 k-points, 5 steps): 10 s on 16 vCPUs (AMD EPYC).", "r²SCAN single point with band energies (3 atoms, 900 k-points, bands at 248 k-points): 13 s on 4 vCPUs (AMD EPYC).", "Together these used 14 vCPU-minutes."]}}